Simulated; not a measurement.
{"formula": "ZnAl2Br8", "space_group": "C2/m", "property": "Bader charges", "method": {"name": "r²SCAN+rVV10, with Bader's analysis of the density", "program": "our DFT code", "known_error": "In our tests on over 100 crystals, our DFT code's and VASP's mean charges of an element differed by 0.01 e in the median, and by about 0.3 e at most, in perchlorates, where our DFT code's match a calculation with all the electrons."}, "notes": ["Sites are numbered by element in the order of the structure's list, and are given only where an element's atoms differ by 0.05 e or more.", "A Bader charge is not an oxidation state: in a salt it's usually smaller, and in an alloy it also counts how the atoms share the space.", "Our own script averages the atoms' charges, and gives any maximum of the density on a bond between two like atoms of a non-metal or metalloid to those atoms.", "The remaining notes are on the crystal's structure and ground state.", "The gap of a halide in r²SCAN+rVV10 is typically 25 to 35% too narrow, by our tests."], "caution": "The crystal's structure or ground state is in some doubt; see the notes after the results.", "structure": {"cell": {"a": 13.243, "b": 8.01, "c": 6.235, "beta": 91.68}, "sites": [["Zn", "2a", 0, 0, 0], ["Al", "4i", 0.1758, 0, 0.6233], ["Br", "4i", 0.1716, 0, 0.2517], ["Br", "4i", 0.34, 0, 0.732], ["Br", "8j", 0.0839, 0.2232, 0.764]], "relaxed_in": "r²SCAN+rVV10", "starting_structure": "a calculated one from the Alexandria database"}, "values": {"mean_charges_e": {"Zn": 1.09, "Al": 2.36, "Br": -0.73}, "charges_of_unlike_sites_e": {"Br1": -0.74, "Br2": -0.77, "Br3": -0.69}, "mean_basin_volumes_Å3": {"Zn": 11.6, "Al": 5.3, "Br": 38.3}}, "ground_state": {"method": "r²SCAN+rVV10", "program": "our DFT code", "energy_above_hull_meV_per_atom": 21, "magnetic_order": "none"}, "notes_on_the_results": {"notes": ["The remaining notes are on the crystal's structure and ground state.", "The crystal's relaxation moved far from the starting structure."]}, "run_times": {"this_property": ["Our DFT code, r²SCAN+rVV10 single point with Bader charges (11 atoms, 120 k-points): 14 s on 16 vCPUs (Intel Xeon)."]}}